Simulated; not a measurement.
{"formula": "Ca3RhPd", "space_group": "Fmmm", "property": "relaxed structure and formation energy", "method": {"name": "r²SCAN", "program": "dft", "known_error": "On alloys and other crystals with few anions or none in our tests, it missed measured formation enthalpies by 0.05 eV per atom and volumes by 1.5% on average. Its competing phases and elements may have used any of our builds. Put on one zero, their energies agreed within 0.13 meV per atom in nine of ten, but about one magnetic run in fifty ended in another state."}, "notes": ["A learned potential took the relaxation's first steps, and DFT finished it. No distortion of lower symmetry was looked for, except any that an order of spins or orbitals brings, so the crystal may be unstable against one.", "The hull is built from a list of measured and predicted phases of these elements, in the same method. Most of those were relaxed by a learned potential and then loosely by DFT, which in a few left the potential's cell as it was.", "In our tests the cohesive energies of 22 transition metals missed by 0.4 eV per atom on average, and a compound carries its elements' errors in proportion.", "The states at the Fermi level are averaged over about 0.1 eV.", "A label such as Ca1 counts that element's sites, in the structure's order.", "The formation energy is relative to fcc Ca, fcc Rh and fcc Pd (ferromagnetic in r²SCAN, unlike the real metal; the moments lower that metal by about 10 meV per Pd atom).", "Our list of phases has no other structure of this formula, so none was compared."], "structure": {"cell": {"a": 6.29, "b": 9.733, "c": 15.748}, "sites": [["Ca", "8i", 0, 0, 0.188], ["Ca", "16m", 0, 0.1812, 0.3956], ["Rh", "8f", 0.25, 0.25, 0.25], ["Pd", "8g", 0.2091, 0, 0]], "relaxed_in": "r²SCAN", "before_relaxation": {"source": "a calculated one from the Alexandria database", "space_group": "Fmmm", "cell": {"a": 6.321, "b": 9.738, "c": 15.952}, "sites": [["Ca", "8i", 0, 0, 0.1892], ["Ca", "16m", 0, 0.1813, 0.3955], ["Rh", "8f", 0.25, 0.25, 0.25], ["Pd", "8g", 0.2117, 0, 0]]}}, "values": {"formation_energy_eV_per_atom": -0.444, "energy_above_hull_meV_per_atom": 50, "cohesive_energy_eV_per_atom": 3.6, "band_gap_eV": 0.0, "states_at_fermi_level_per_eV_per_atom": 0.41, "unenhanced_sommerfeld_coefficient_mJ_per_K2_per_mol_of_atoms": 0.97, "density_g_per_cm3": 4.54, "volume_Å3_per_atom": 24.1, "magnetic_order": "none", "dimensions_of_bonding": 3, "is_polar": false, "nearest_neighbours_Å": {"Pd–Pd": 2.63, "Ca–Rh": 2.86}, "neighbours": {"Ca1": "4 Rh at 3.06 Å, 2 Pd at 3.24 Å and 6 Ca (2 at 3.37, 2 at 3.70 and 2 at 3.71 Å)", "Ca2": "2 Rh at 2.86 Å, 2 Pd at 3.03 Å and 6 Ca at 3.29 to 3.71 Å", "Rh": "8 Ca (4 at 2.86 and 4 at 3.06 Å) and 2 Rh at 3.15 Å", "Pd": "1 Pd at 2.63 Å and 6 Ca (4 at 3.03 and 2 at 3.24 Å)"}, "lowest_mixture_of_other_formulas": [{"formula": "Ca3Pd2", "space_group": "R-3", "share_of_atoms": 0.5, "formation_energy_eV_per_atom": -0.621, "structure_is_from": "the Materials Project"}, {"formula": "Ca5Rh2", "space_group": "C2/c", "share_of_atoms": 0.35, "formation_energy_eV_per_atom": -0.333, "structure_is_from": "Alexandria"}, {"formula": "CaRh2", "space_group": "P6_3/mmc", "share_of_atoms": 0.15, "formation_energy_eV_per_atom": -0.448, "structure_is_by_analogy": true}], "energy_above_that_mixture_meV_per_atom": 50}, "notes_on_the_results": {"notes": ["No lower state came from starting with parallel spins."]}, "run_times": {"relaxation_and_ground_state": ["The learned potential PET-MAD, first guess at the structure, which DFT may not use (10 atoms): 12 s on 4 vCPUs (AMD EPYC).", "r²SCAN single point, 5 runs (10 atoms): from 11 s (144 k-points, light settings) to 26 s (144 k-points, spin-polarised, light settings) on 4 vCPUs (AMD EPYC), summing to 89 s.", "r²SCAN relaxation (10 atoms, 189 k-points, 5 steps): 11 s on 16 vCPUs (AMD EPYC).", "r²SCAN single point with band energies (10 atoms, 192 k-points, bands at 183 k-points): 19 s on 16 vCPUs (AMD EPYC).", "Together these used 15 vCPU-minutes."]}}